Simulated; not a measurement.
{"material": "amorphous Sm₀.₆Ga₀.₄O₁.₅ on 4H-SiC", "family": "amorphous insulators on GaN and silicon carbide", "design": {"channel": "4H-SiC", "host": "Sm", "guest": "Ga", "share": 0.4, "nitrogen": 0}, "what": "one periodic stack of amorphous Sm₀.₆Ga₀.₄O₁.₅ and 4H-SiC(0001), with two interfaces", "formula": "Ga16Sm24C120H24O72Si120", "method": "Quenched from the melt with the learned potential PET-MAD, and partly relaxed in r²SCAN (our DFT code) with the channel's inner planes held. The barriers use this stack's line-up, HSE06 edges for the channel, and dielectric-dependent PBE0 edges for the vibrating glass. The channel is two mirrored halves, whose backs are capped with hydrogen and face each other across a gap.", "check_against_measurements": {"summary": "Barriers for holes were compared with 18 photoemission values from three groups, mostly of simple oxides on GaN. A change of insulator within one group's values was 0.63 eV off, against 1.03 eV for predicting no change, but among the metal oxides alone it was hardly better than predicting no change. Barriers for electrons failed the same check (1.6 eV off, no better than no change), and oxynitrides, the interface's own dipole and the other properties are unchecked.", "properties": {"barrier for holes": {"bar": "missed, with an error in a change of 0.63 eV, where 0.5 was allowed and predicting no change gives 1.03", "least_change_taken_as_resolved": "0.65 eV"}}, "failed": {"barrier for electrons": "an error in a change of 1.63 eV, against a bar of 0.50 and 1.60 for predicting no change"}}, "known_limit": "Against 12 measured cases on GaN and SiC, ten of this method's conduction edges were within about 0.8 eV, as often high as low. MgO's was about 3 eV too low, and that of an oxide of Al and Ti 1.5 eV too high. So a change in the barrier for electrons between insulators was no better than predicting none. Where our DFT code holds a lanthanide's 4f shell in the core, it uses pslibrary's PAW files with an added f projector. That projector was set by agreement with VASP, so a repeat in VASP isn't wholly independent.", "caveats": ["The learned potential treated Sm as Y. DFT has Sm with its 4f shell in the core, so the edges leave out any 4f levels.", "By our own rule, a cell is partly crystallised if its cations' strongest Bragg peak is over half a perfect crystal's. Glassy ones have 0.15 to 0.4 of it, and some lie between.", "The hybrid's gaps of these glasses can miss those of real films by about 2 eV either way. Silica's is 9.9 eV against a measured 8.9 (Afanas'ev and Stesmans, 2000), and MgO's barriers on GaN are 2.3 eV for holes and 0.1 for electrons, against a measured 1.2 and 2.8 (Supardan and colleagues, 2019)."], "quench_ps": 13.8, "partly_crystallised": false, "strongest_bragg_peak_of_the_cations": 0.287, "barriers_ev": {"electrons": -0.116, "holes": 2.284}, "r2scan_gap_at_one_k_point_ev": 2.843, "largest_force_left_ev_angstrom": 0.114, "structure_from_learned_potential": {"lattice_angstrom": [[9.228, 5.328, 0.0], [-9.228, 5.328, 0.0], [0.0, 0.0, 44.631]], "sites_fractional": [["Si", 0.997, 0.5044, 0.6117], ["Si", 0.171, 0.8347, 0.6152], ["Si", 0.9998, 0.0025, 0.6139], ["Si", 0.1632, 0.3343, 0.6136], ["Si", 0.3297, 0.6651, 0.6144], ["Si", 0.3317, 0.1689, 0.6166], ["Si", 0.5043, 0.5057, 0.6161], ["Si", 0.6679, 0.8351, 0.6149], ["Si", 0.5041, 0.0066, 0.6154], ["Si", 0.6681, 0.3373, 0.6145], ["Si", 0.8331, 0.6693, 0.614], ["Si", 0.8351, 0.1697, 0.6131], ["C", 0.1674, 0.6686, 0.5993], ["C", 0.3358, 0.0043, 0.6013], ["C", 0.1665, 0.1687, 0.6002], ["C", 0.3344, 0.5004, 0.6011], ["C", 0.4997, 0.8351, 0.6015], ["C", 0.4997, 0.3359, 0.6018], ["C", 0.6676, 0.6697, 0.6004], ["C", 0.8326, 0.0009, 0.5999], ["C", 0.6684, 0.171, 0.6002], ["C", 0.8302, 0.5031, 0.5991], ["C", 0.0018, 0.8351, 0.6011], ["C", 0.9998, 0.337, 0.5992], ["Si", 0.1672, 0.6674, 0.5574], ["Si", 0.3338, 0.001, 0.5584], ["Si", 0.1669, 0.1669, 0.5579], ["Si", 0.3337, 0.4999, 0.5581], ["Si", 0.4998, 0.8338, 0.5583], ["Si", 0.4996, 0.3336, 0.5585], ["Si", 0.6666, 0.667, 0.5578], ["Si", 0.8329, 0.9997, 0.5576], ["Si", 0.6666, 0.1674, 0.5578], ["Si", 0.8322, 0.5004, 0.5572], ["Si", 0.0004, 0.8336, 0.5581], ["Si", 0.0001, 0.3338, 0.5572], ["C", 0.1667, 0.5, 0.5436], ["C", 0.3333, 0.8333, 0.5436], ["C", 0.1667, 1.0, 0.5436], ["C", 0.3333, 0.3333, 0.5436], ["C", 0.5, 0.6667, 0.5436], ["C", 0.5, 0.1667, 0.5436], ["C", 0.6667, 0.5, 0.5436], ["C", 0.8333, 0.8333, 0.5436], ["C", 0.6667, 1.0, 0.5436], ["C", 0.8333, 0.3333, 0.5436], ["C", 0.0, 0.6667, 0.5436], ["C", 0.0, 0.1667, 0.5436], ["Si", 0.1667, 0.5, 0.5012], ["Si", 0.3333, 0.8333, 0.5012], ["Si", 0.1667, 1.0, 0.5012], ["Si", 0.3333, 0.3333, 0.5012], ["Si", 0.5, 0.6667, 0.5012], ["Si", 0.5, 0.1667, 0.5012], ["Si", 0.6667, 0.5, 0.5012], ["Si", 0.8333, 0.8333, 0.5012], ["Si", 0.6667, 1.0, 0.5012], ["Si", 0.8333, 0.3333, 0.5012], ["Si", 0.0, 0.6667, 0.5012], ["Si", 0.0, 0.1667, 0.5012], ["C", 0.1667, 0.6667, 0.4871], ["C", 0.3333, 0.0, 0.4871], ["C", 0.1667, 0.1667, 0.4871], ["C", 0.3333, 0.5, 0.4871], ["C", 0.5, 0.8333, 0.4871], ["C", 0.5, 0.3333, 0.4871], ["C", 0.6667, 0.6667, 0.4871], ["C", 0.8333, 0.0, 0.4871], ["C", 0.6667, 0.1667, 0.4871], ["C", 0.8333, 0.5, 0.4871], ["C", 0.0, 0.8333, 0.4871], ["C", 0.0, 0.3333, 0.4871], ["Si", 0.1667, 0.6667, 0.4448], ["Si", 0.3333, 0.0, 0.4448], ["Si", 0.1667, 0.1667, 0.4448], ["Si", 0.3333, 0.5, 0.4448], ["Si", 0.5, 0.8333, 0.4448], ["Si", 0.5, 0.3333, 0.4448], ["Si", 0.6667, 0.6667, 0.4448], ["Si", 0.8333, 0.0, 0.4448], ["Si", 0.6667, 0.1667, 0.4448], ["Si", 0.8333, 0.5, 0.4448], ["Si", 0.0, 0.8333, 0.4448], ["Si", 0.0, 0.3333, 0.4448], ["C", 1.0, 0.5, 0.4308], ["C", 0.1667, 0.8333, 0.4308], ["C", 0.0, 0.0, 0.4308], ["C", 0.1667, 0.3333, 0.4308], ["C", 0.3333, 0.6667, 0.4308], ["C", 0.3333, 0.1667, 0.4308], ["C", 0.5, 0.5, 0.4308], ["C", 0.6667, 0.8333, 0.4308], ["C", 0.5, 1.0, 0.4308], ["C", 0.6667, 0.3333, 0.4308], ["C", 0.8333, 0.6667, 0.4308], ["C", 0.8333, 0.1667, 0.4308], ["Si", 1.0, 0.5, 0.3884], ["Si", 0.1667, 0.8333, 0.3884], ["Si", 0.0, 0.0, 0.3884], ["Si", 0.1667, 0.3333, 0.3884], ["Si", 0.3333, 0.6667, 0.3884], ["Si", 0.3333, 0.1667, 0.3884], ["Si", 0.5, 0.5, 0.3884], ["Si", 0.6667, 0.8333, 0.3884], ["Si", 0.5, 1.0, 0.3884], ["Si", 0.6667, 0.3333, 0.3884], ["Si", 0.8333, 0.6667, 0.3884], ["Si", 0.8333, 0.1667, 0.3884], ["C", 0.1667, 0.6667, 0.3742], ["C", 0.3333, 0.0, 0.3742], ["C", 0.1667, 0.1667, 0.3742], ["C", 0.3333, 0.5, 0.3742], ["C", 0.5, 0.8333, 0.3742], ["C", 0.5, 0.3333, 0.3742], ["C", 0.6667, 0.6667, 0.3742], ["C", 0.8333, 0.0, 0.3742], ["C", 0.6667, 0.1667, 0.3742], ["C", 0.8333, 0.5, 0.3742], ["C", 0.0, 0.8333, 0.3742], ["C", 0.0, 0.3333, 0.3742], ["H", 0.1667, 0.6667, 0.3503], ["H", 0.3333, 0.0, 0.3503], ["H", 0.1667, 0.1667, 0.3503], ["H", 0.3333, 0.5, 0.3503], ["H", 0.5, 0.8333, 0.3503], ["H", 0.5, 0.3333, 0.3503], ["H", 0.6667, 0.6667, 0.3503], ["H", 0.8333, 0.0, 0.3503], ["H", 0.6667, 0.1667, 0.3503], ["H", 0.8333, 0.5, 0.3503], ["H", 0.0, 0.8333, 0.3503], ["H", 0.0, 0.3333, 0.3503], ["Si", 0.9997, 0.4975, 0.9986], ["Si", 0.1633, 0.8297, 0.9981], ["Si", 0.9933, 0.9933, 0.0001], ["Si", 0.1675, 0.3323, 0.9998], ["Si", 0.3314, 0.6637, 0.0009], ["Si", 0.3342, 0.1631, 0.9998], ["Si", 0.4999, 0.4975, 0.9998], ["Si", 0.6654, 0.8331, 0.0006], ["Si", 0.4965, 0.0006, 0.9998], ["Si", 0.6667, 0.3312, 0.9992], ["Si", 0.8299, 0.6605, 0.9994], ["Si", 0.8324, 0.1625, 0.9976], ["C", 0.1653, 0.6648, 0.0138], ["C", 0.3297, 0.9968, 0.014], ["C", 0.1648, 0.1629, 0.0128], ["C", 0.3337, 0.4972, 0.0141], ["C", 0.4981, 0.8333, 0.0138], ["C", 0.4995, 0.3316, 0.0138], ["C", 0.6647, 0.6645, 0.0135], ["C", 0.8315, 0.9985, 0.0145], ["C", 0.667, 0.1652, 0.013], ["C", 0.8325, 0.4966, 0.0139], ["C", 0.9964, 0.8289, 0.0134], ["C", 0.9992, 0.33, 0.0127], ["Si", 0.1662, 0.6666, 0.056], ["Si", 0.3325, 0.9992, 0.0562], ["Si", 0.1662, 0.1659, 0.056], ["Si", 0.3334, 0.4994, 0.0565], ["Si", 0.4996, 0.8337, 0.0563], ["Si", 0.5001, 0.3331, 0.0562], ["Si", 0.6664, 0.6661, 0.0562], ["Si", 0.8331, 0.0001, 0.0564], ["Si", 0.6672, 0.1667, 0.0558], ["Si", 0.8333, 0.4994, 0.056], ["Si", 0.9993, 0.8323, 0.056], ["Si", 0.9995, 0.3326, 0.0557], ["C", 0.1667, 0.5, 0.0704], ["C", 0.3333, 0.8333, 0.0704], ["C", 0.1667, 1.0, 0.0704], ["C", 0.3333, 0.3333, 0.0704], ["C", 0.5, 0.6667, 0.0704], ["C", 0.5, 0.1667, 0.0704], ["C", 0.6667, 0.5, 0.0704], ["C", 0.8333, 0.8333, 0.0704], ["C", 0.6667, 1.0, 0.0704], ["C", 0.8333, 0.3333, 0.0704], ["C", 0.0, 0.6667, 0.0704], ["C", 0.0, 0.1667, 0.0704], ["Si", 0.1667, 0.5, 0.1128], ["Si", 0.3333, 0.8333, 0.1128], ["Si", 0.1667, 1.0, 0.1128], ["Si", 0.3333, 0.3333, 0.1128], ["Si", 0.5, 0.6667, 0.1128], ["Si", 0.5, 0.1667, 0.1128], ["Si", 0.6667, 0.5, 0.1128], ["Si", 0.8333, 0.8333, 0.1128], ["Si", 0.6667, 1.0, 0.1128], ["Si", 0.8333, 0.3333, 0.1128], ["Si", 0.0, 0.6667, 0.1128], ["Si", 0.0, 0.1667, 0.1128], ["C", 0.1667, 0.6667, 0.127], ["C", 0.3333, 0.0, 0.127], ["C", 0.1667, 0.1667, 0.127], ["C", 0.3333, 0.5, 0.127], ["C", 0.5, 0.8333, 0.127], ["C", 0.5, 0.3333, 0.127], ["C", 0.6667, 0.6667, 0.127], ["C", 0.8333, 0.0, 0.127], ["C", 0.6667, 0.1667, 0.127], ["C", 0.8333, 0.5, 0.127], ["C", 0.0, 0.8333, 0.127], ["C", 0.0, 0.3333, 0.127], ["Si", 0.1667, 0.6667, 0.1693], ["Si", 0.3333, 0.0, 0.1693], ["Si", 0.1667, 0.1667, 0.1693], ["Si", 0.3333, 0.5, 0.1693], ["Si", 0.5, 0.8333, 0.1693], ["Si", 0.5, 0.3333, 0.1693], ["Si", 0.6667, 0.6667, 0.1693], ["Si", 0.8333, 0.0, 0.1693], ["Si", 0.6667, 0.1667, 0.1693], ["Si", 0.8333, 0.5, 0.1693], ["Si", 0.0, 0.8333, 0.1693], ["Si", 0.0, 0.3333, 0.1693], ["C", 1.0, 0.5, 0.1832], ["C", 0.1667, 0.8333, 0.1832], ["C", 0.0, 0.0, 0.1832], ["C", 0.1667, 0.3333, 0.1832], ["C", 0.3333, 0.6667, 0.1832], ["C", 0.3333, 0.1667, 0.1832], ["C", 0.5, 0.5, 0.1832], ["C", 0.6667, 0.8333, 0.1832], ["C", 0.5, 1.0, 0.1832], ["C", 0.6667, 0.3333, 0.1832], ["C", 0.8333, 0.6667, 0.1832], ["C", 0.8333, 0.1667, 0.1832], ["Si", 1.0, 0.5, 0.2257], ["Si", 0.1667, 0.8333, 0.2257], ["Si", 0.0, 0.0, 0.2257], ["Si", 0.1667, 0.3333, 0.2257], ["Si", 0.3333, 0.6667, 0.2257], ["Si", 0.3333, 0.1667, 0.2257], ["Si", 0.5, 0.5, 0.2257], ["Si", 0.6667, 0.8333, 0.2257], ["Si", 0.5, 1.0, 0.2257], ["Si", 0.6667, 0.3333, 0.2257], ["Si", 0.8333, 0.6667, 0.2257], ["Si", 0.8333, 0.1667, 0.2257], ["C", 0.1667, 0.6667, 0.2398], ["C", 0.3333, 0.0, 0.2398], ["C", 0.1667, 0.1667, 0.2398], ["C", 0.3333, 0.5, 0.2398], ["C", 0.5, 0.8333, 0.2398], ["C", 0.5, 0.3333, 0.2398], ["C", 0.6667, 0.6667, 0.2398], ["C", 0.8333, 0.0, 0.2398], ["C", 0.6667, 0.1667, 0.2398], ["C", 0.8333, 0.5, 0.2398], ["C", 0.0, 0.8333, 0.2398], ["C", 0.0, 0.3333, 0.2398], ["H", 0.1667, 0.6667, 0.2638], ["H", 0.3333, 0.0, 0.2638], ["H", 0.1667, 0.1667, 0.2638], ["H", 0.3333, 0.5, 0.2638], ["H", 0.5, 0.8333, 0.2638], ["H", 0.5, 0.3333, 0.2638], ["H", 0.6667, 0.6667, 0.2638], ["H", 0.8333, 0.0, 0.2638], ["H", 0.6667, 0.1667, 0.2638], ["H", 0.8333, 0.5, 0.2638], ["H", 0.0, 0.8333, 0.2638], ["H", 0.0, 0.3333, 0.2638], ["O", 0.1451, 0.0376, 0.7932], ["Sm", 0.4974, 0.8351, 0.9328], ["O", 0.2731, 0.0664, 0.9056], ["O", 0.2182, 0.6165, 0.775], ["O", 0.1888, 0.4443, 0.7123], ["Sm", 0.3852, 0.1293, 0.8149], ["O", 0.4179, 0.3999, 0.7289], ["O", 0.1511, 0.823, 0.962], ["O", 0.5158, 0.5195, 0.6534], ["Sm", 0.2724, 0.5749, 0.872], ["O", 0.8298, 0.5248, 0.8338], ["O", 0.9733, 0.7234, 0.7643], ["Sm", 0.1356, 0.9583, 0.6845], ["O", 0.2587, 0.0136, 0.7285], ["Ga", 0.2078, 0.9345, 0.8732], ["O", 0.4953, 0.0109, 0.9068], ["O", 0.8766, 0.8473, 0.7048], ["Ga", 0.5305, 0.9809, 0.8683], ["Ga", 0.6541, 0.4772, 0.9403], ["O", 0.7056, 0.1617, 0.8612], ["O", 0.151, 0.6398, 0.8331], ["O", 0.8947, 0.4187, 0.7011], ["Sm", 0.765, 0.9462, 0.7303], ["O", 0.4623, 0.7858, 0.8586], ["Ga", 0.9982, 0.1617, 0.6726], ["O", 0.4956, 0.6754, 0.7861], ["O", 0.604, 0.2642, 0.7248], ["Sm", 0.001, 0.6502, 0.9325], ["O", 0.5772, 0.7206, 0.7092], ["Sm", 0.3743, 0.5903, 0.7416], ["O", 0.0128, 0.8226, 0.8548], ["O", 0.6273, 0.2358, 0.7987], ["Sm", 0.9746, 0.3261, 0.7393], ["O", 0.6708, 0.5074, 0.7736], ["Ga", 0.0893, 0.4916, 0.8041], ["O", 0.5006, 0.4955, 0.9612], ["O", 0.1872, 0.3394, 0.9624], ["Sm", 0.2252, 0.1833, 0.7506], ["O", 0.3635, 0.9464, 0.7824], ["O", 0.5239, 0.3035, 0.9115], ["O", 0.1789, 0.832, 0.6514], ["Sm", 0.1356, 0.586, 0.685], ["O", 0.8454, 0.1714, 0.6496], ["Ga", 0.8243, 0.9929, 0.9402], ["O", 0.7239, 0.7399, 0.8298], ["Sm", 0.3754, 0.7868, 0.8118], ["O", 0.7763, 0.5634, 0.9068], ["Sm", 0.5576, 0.0915, 0.7547], ["Sm", 0.9274, 0.2292, 0.8774], ["Ga", 0.3375, 0.4955, 0.9419], ["O", 0.0962, 0.2772, 0.773], ["O", 0.957, 0.4552, 0.8836], ["O", 0.8168, 0.642, 0.9627], ["Sm", 0.1516, 0.2331, 0.8193], ["O", 0.1406, 0.1622, 0.7013], ["O", 0.15, 0.744, 0.8904], ["Ga", 0.8296, 0.5074, 0.673], ["O", 0.3375, 0.16, 0.9628], ["O", 0.3133, 0.4698, 0.8349], ["Sm", 0.7026, 0.1923, 0.6849], ["O", 0.9987, 0.0089, 0.6508], ["O", 0.1489, 0.3291, 0.6509], ["O", 0.6815, 0.346, 0.6519], ["O", 0.668, 0.8428, 0.9639], ["O", 0.001, 0.4996, 0.9625], ["Ga", 0.67, 0.8263, 0.8003], ["Ga", 0.6001, 0.4252, 0.7359], ["O", 0.3689, 0.3037, 0.7914], ["Sm", 0.4831, 0.8303, 0.68], ["O", 0.3394, 0.6538, 0.9644], ["O", 0.3209, 0.172, 0.6533], ["O", 0.2604, 0.3401, 0.9015], ["O", 0.8331, 0.1488, 0.961], ["O", 0.3984, 0.6221, 0.9111], ["Ga", 0.6941, 0.6976, 0.6787], ["O", 0.9165, 0.4124, 0.7824], ["Ga", 0.0083, 0.6311, 0.8594], ["O", 0.0171, 0.3369, 0.8322], ["Ga", 0.4508, 0.1213, 0.9339], ["O", 0.7296, 0.5599, 0.7062], ["O", 0.9793, 0.9899, 0.963], ["Sm", 0.1574, 0.1483, 0.9338], ["O", 0.778, 0.1295, 0.7602], ["Sm", 0.5143, 0.5045, 0.8155], ["O", 0.3179, 0.6558, 0.6512], ["O", 0.51, 0.345, 0.8505], ["Ga", 0.7659, 0.4356, 0.796], ["Ga", 0.8953, 0.7094, 0.727], ["O", 0.5253, 0.0199, 0.6521], ["O", 0.8222, 0.6609, 0.6519], ["Sm", 0.7054, 0.3802, 0.8751], ["Sm", 0.2002, 0.8045, 0.7478], ["O", 0.8187, 0.8852, 0.7738], ["O", 0.6096, 0.9553, 0.8082], ["O", 0.3185, 0.7376, 0.7163], ["O", 0.4867, 0.0038, 0.9631], ["Sm", 0.9551, 0.8356, 0.8032], ["O", 0.2356, 0.1301, 0.8523], ["O", 0.6545, 0.3284, 0.9624], ["O", 0.0527, 0.7246, 0.7059], ["O", 0.9637, 0.0774, 0.9059], ["Sm", 0.3275, 0.3554, 0.6815], ["Sm", 0.8016, 0.1687, 0.8088], ["O", 0.6991, 0.9017, 0.9065], ["O", 0.5927, 0.9963, 0.7142], ["O", 0.9831, 0.5142, 0.6477], ["O", 0.9077, 0.0601, 0.8412], ["Sm", 0.8288, 0.8741, 0.8716], ["Ga", 0.3645, 0.2624, 0.8818], ["O", 0.3656, 0.9654, 0.8477], ["O", 0.8845, 0.1496, 0.7049], ["O", 0.6668, 0.8262, 0.6522]]}, "structure_after_r2scan": {"lattice_angstrom": [[9.228, 5.328, 0.0], [-9.228, 5.328, 0.0], [0.0, 0.0, 44.631]], "sites_fractional": [["Si", 0.9972, 0.5027, 0.6116], ["Si", 0.1729, 0.8324, 0.6151], ["Si", 0.0019, 0.0018, 0.614], ["Si", 0.1643, 0.3334, 0.6136], ["Si", 0.3298, 0.6616, 0.6138], ["Si", 0.3332, 0.1682, 0.6161], ["Si", 0.5068, 0.506, 0.6152], ["Si", 0.6712, 0.835, 0.6144], ["Si", 0.5049, 0.0067, 0.6149], ["Si", 0.669, 0.3376, 0.6141], ["Si", 0.8352, 0.6696, 0.6136], ["Si", 0.8377, 0.1687, 0.6129], ["C", 0.1678, 0.6666, 0.5992], ["C", 0.3363, 0.0031, 0.601], ["C", 0.1676, 0.1681, 0.6002], ["C", 0.3355, 0.4986, 0.6006], ["C", 0.5009, 0.8342, 0.6018], ["C", 0.5007, 0.3351, 0.6013], ["C", 0.67, 0.6701, 0.5998], ["C", 0.835, 0.0005, 0.5997], ["C", 0.6706, 0.171, 0.6002], ["C", 0.8314, 0.5031, 0.5988], ["C", 0.0041, 0.8349, 0.6012], ["C", 0.0013, 0.3366, 0.5991], ["Si", 0.1671, 0.6669, 0.5573], ["Si", 0.3338, 0.0007, 0.5583], ["Si", 0.1671, 0.1669, 0.5579], ["Si", 0.3336, 0.4992, 0.5579], ["Si", 0.5, 0.8335, 0.5583], ["Si", 0.4997, 0.3334, 0.5583], ["Si", 0.6672, 0.6671, 0.5576], ["Si", 0.8334, 0.9997, 0.5575], ["Si", 0.6671, 0.1675, 0.5578], ["Si", 0.8324, 0.5005, 0.5571], ["Si", 0.0009, 0.8336, 0.5581], ["Si", 0.0004, 0.3338, 0.5572], ["C", 0.1667, 0.5, 0.5436], ["C", 0.3333, 0.8333, 0.5436], ["C", 0.1667, 1.0, 0.5436], ["C", 0.3333, 0.3333, 0.5436], ["C", 0.5, 0.6667, 0.5436], ["C", 0.5, 0.1667, 0.5436], ["C", 0.6667, 0.5, 0.5436], ["C", 0.8333, 0.8333, 0.5436], ["C", 0.6667, 1.0, 0.5436], ["C", 0.8333, 0.3333, 0.5436], ["C", 0.0, 0.6667, 0.5436], ["C", 0.0, 0.1667, 0.5436], ["Si", 0.1667, 0.5, 0.5012], ["Si", 0.3333, 0.8333, 0.5012], ["Si", 0.1667, 1.0, 0.5012], ["Si", 0.3333, 0.3333, 0.5012], ["Si", 0.5, 0.6667, 0.5012], ["Si", 0.5, 0.1667, 0.5012], ["Si", 0.6667, 0.5, 0.5012], ["Si", 0.8333, 0.8333, 0.5012], ["Si", 0.6667, 1.0, 0.5012], ["Si", 0.8333, 0.3333, 0.5012], ["Si", 0.0, 0.6667, 0.5012], ["Si", 0.0, 0.1667, 0.5012], ["C", 0.1667, 0.6667, 0.4871], ["C", 0.3333, 0.0, 0.4871], ["C", 0.1667, 0.1667, 0.4871], ["C", 0.3333, 0.5, 0.4871], ["C", 0.5, 0.8333, 0.4871], ["C", 0.5, 0.3333, 0.4871], ["C", 0.6667, 0.6667, 0.4871], ["C", 0.8333, 0.0, 0.4871], ["C", 0.6667, 0.1667, 0.4871], ["C", 0.8333, 0.5, 0.4871], ["C", 0.0, 0.8333, 0.4871], ["C", 0.0, 0.3333, 0.4871], ["Si", 0.1667, 0.6667, 0.4448], ["Si", 0.3333, 0.0, 0.4448], ["Si", 0.1667, 0.1667, 0.4448], ["Si", 0.3333, 0.5, 0.4448], ["Si", 0.5, 0.8333, 0.4448], ["Si", 0.5, 0.3333, 0.4448], ["Si", 0.6667, 0.6667, 0.4448], ["Si", 0.8333, 0.0, 0.4448], ["Si", 0.6667, 0.1667, 0.4448], ["Si", 0.8333, 0.5, 0.4448], ["Si", 0.0, 0.8333, 0.4448], ["Si", 0.0, 0.3333, 0.4448], ["C", 1.0, 0.5, 0.4308], ["C", 0.1667, 0.8333, 0.4308], ["C", 0.0, 0.0, 0.4308], ["C", 0.1667, 0.3333, 0.4308], ["C", 0.3333, 0.6667, 0.4308], ["C", 0.3333, 0.1667, 0.4308], ["C", 0.5, 0.5, 0.4308], ["C", 0.6667, 0.8333, 0.4308], ["C", 0.5, 1.0, 0.4308], ["C", 0.6667, 0.3333, 0.4308], ["C", 0.8333, 0.6667, 0.4308], ["C", 0.8333, 0.1667, 0.4308], ["Si", 1.0, 0.5, 0.3884], ["Si", 0.1667, 0.8333, 0.3884], ["Si", 0.0, 0.0, 0.3884], ["Si", 0.1667, 0.3333, 0.3884], ["Si", 0.3333, 0.6667, 0.3884], ["Si", 0.3333, 0.1667, 0.3884], ["Si", 0.5, 0.5, 0.3884], ["Si", 0.6667, 0.8333, 0.3884], ["Si", 0.5, 1.0, 0.3884], ["Si", 0.6667, 0.3333, 0.3884], ["Si", 0.8333, 0.6667, 0.3884], ["Si", 0.8333, 0.1667, 0.3884], ["C", 0.1667, 0.6667, 0.3742], ["C", 0.3333, 0.0, 0.3742], ["C", 0.1667, 0.1667, 0.3742], ["C", 0.3333, 0.5, 0.3742], ["C", 0.5, 0.8333, 0.3742], ["C", 0.5, 0.3333, 0.3742], ["C", 0.6667, 0.6667, 0.3742], ["C", 0.8333, 0.0, 0.3742], ["C", 0.6667, 0.1667, 0.3742], ["C", 0.8333, 0.5, 0.3742], ["C", 0.0, 0.8333, 0.3742], ["C", 0.0, 0.3333, 0.3742], ["H", 0.1667, 0.6667, 0.3503], ["H", 0.3333, 0.0, 0.3503], ["H", 0.1667, 0.1667, 0.3503], ["H", 0.3333, 0.5, 0.3503], ["H", 0.5, 0.8333, 0.3503], ["H", 0.5, 0.3333, 0.3503], ["H", 0.6667, 0.6667, 0.3503], ["H", 0.8333, 0.0, 0.3503], ["H", 0.6667, 0.1667, 0.3503], ["H", 0.8333, 0.5, 0.3503], ["H", 0.0, 0.8333, 0.3503], ["H", 0.0, 0.3333, 0.3503], ["Si", 0.9993, 0.498, 0.9986], ["Si", 0.1626, 0.8315, 0.9989], ["Si", 0.9912, 0.9921, 0.0017], ["Si", 0.1661, 0.3317, 0.0003], ["Si", 0.3305, 0.668, 0.0015], ["Si", 0.3346, 0.1635, 0.0012], ["Si", 0.5008, 0.4986, 0.0021], ["Si", 0.662, 0.8311, 0.9997], ["Si", 0.4959, 0.9996, 0.999], ["Si", 0.6656, 0.3314, 0.999], ["Si", 0.8294, 0.6614, 0.9996], ["Si", 0.8332, 0.1625, 0.9975], ["C", 0.1638, 0.6654, 0.014], ["C", 0.3308, 0.9968, 0.0144], ["C", 0.1644, 0.1631, 0.0133], ["C", 0.3326, 0.4991, 0.0142], ["C", 0.498, 0.8341, 0.0138], ["C", 0.5002, 0.332, 0.0145], ["C", 0.6655, 0.6663, 0.0141], ["C", 0.828, 0.997, 0.0145], ["C", 0.6666, 0.1653, 0.0122], ["C", 0.8316, 0.4964, 0.0135], ["C", 0.9956, 0.8285, 0.0142], ["C", 0.9987, 0.3303, 0.0127], ["Si", 0.1658, 0.6666, 0.0561], ["Si", 0.3327, 0.9988, 0.0563], ["Si", 0.1661, 0.1659, 0.0563], ["Si", 0.3329, 0.4997, 0.0567], ["Si", 0.4998, 0.8341, 0.0563], ["Si", 0.5006, 0.333, 0.0567], ["Si", 0.667, 0.6671, 0.0565], ["Si", 0.8318, 0.9994, 0.0564], ["Si", 0.667, 0.1666, 0.0555], ["Si", 0.8331, 0.4992, 0.0559], ["Si", 0.999, 0.8318, 0.0563], ["Si", 0.9993, 0.3325, 0.0557], ["C", 0.1667, 0.5, 0.0704], ["C", 0.3333, 0.8333, 0.0704], ["C", 0.1667, 1.0, 0.0704], ["C", 0.3333, 0.3333, 0.0704], ["C", 0.5, 0.6667, 0.0704], ["C", 0.5, 0.1667, 0.0704], ["C", 0.6667, 0.5, 0.0704], ["C", 0.8333, 0.8333, 0.0704], ["C", 0.6667, 1.0, 0.0704], ["C", 0.8333, 0.3333, 0.0704], ["C", 0.0, 0.6667, 0.0704], ["C", 0.0, 0.1667, 0.0704], ["Si", 0.1667, 0.5, 0.1128], ["Si", 0.3333, 0.8333, 0.1128], ["Si", 0.1667, 1.0, 0.1128], ["Si", 0.3333, 0.3333, 0.1128], ["Si", 0.5, 0.6667, 0.1128], ["Si", 0.5, 0.1667, 0.1128], ["Si", 0.6667, 0.5, 0.1128], ["Si", 0.8333, 0.8333, 0.1128], ["Si", 0.6667, 1.0, 0.1128], ["Si", 0.8333, 0.3333, 0.1128], ["Si", 0.0, 0.6667, 0.1128], ["Si", 0.0, 0.1667, 0.1128], ["C", 0.1667, 0.6667, 0.127], ["C", 0.3333, 0.0, 0.127], ["C", 0.1667, 0.1667, 0.127], ["C", 0.3333, 0.5, 0.127], ["C", 0.5, 0.8333, 0.127], ["C", 0.5, 0.3333, 0.127], ["C", 0.6667, 0.6667, 0.127], ["C", 0.8333, 0.0, 0.127], ["C", 0.6667, 0.1667, 0.127], ["C", 0.8333, 0.5, 0.127], ["C", 0.0, 0.8333, 0.127], ["C", 0.0, 0.3333, 0.127], ["Si", 0.1667, 0.6667, 0.1693], ["Si", 0.3333, 0.0, 0.1693], ["Si", 0.1667, 0.1667, 0.1693], ["Si", 0.3333, 0.5, 0.1693], ["Si", 0.5, 0.8333, 0.1693], ["Si", 0.5, 0.3333, 0.1693], ["Si", 0.6667, 0.6667, 0.1693], ["Si", 0.8333, 0.0, 0.1693], ["Si", 0.6667, 0.1667, 0.1693], ["Si", 0.8333, 0.5, 0.1693], ["Si", 0.0, 0.8333, 0.1693], ["Si", 0.0, 0.3333, 0.1693], ["C", 1.0, 0.5, 0.1832], ["C", 0.1667, 0.8333, 0.1832], ["C", 0.0, 0.0, 0.1832], ["C", 0.1667, 0.3333, 0.1832], ["C", 0.3333, 0.6667, 0.1832], ["C", 0.3333, 0.1667, 0.1832], ["C", 0.5, 0.5, 0.1832], ["C", 0.6667, 0.8333, 0.1832], ["C", 0.5, 1.0, 0.1832], ["C", 0.6667, 0.3333, 0.1832], ["C", 0.8333, 0.6667, 0.1832], ["C", 0.8333, 0.1667, 0.1832], ["Si", 1.0, 0.5, 0.2257], ["Si", 0.1667, 0.8333, 0.2257], ["Si", 0.0, 0.0, 0.2257], ["Si", 0.1667, 0.3333, 0.2257], ["Si", 0.3333, 0.6667, 0.2257], ["Si", 0.3333, 0.1667, 0.2257], ["Si", 0.5, 0.5, 0.2257], ["Si", 0.6667, 0.8333, 0.2257], ["Si", 0.5, 1.0, 0.2257], ["Si", 0.6667, 0.3333, 0.2257], ["Si", 0.8333, 0.6667, 0.2257], ["Si", 0.8333, 0.1667, 0.2257], ["C", 0.1667, 0.6667, 0.2398], ["C", 0.3333, 0.0, 0.2398], ["C", 0.1667, 0.1667, 0.2398], ["C", 0.3333, 0.5, 0.2398], ["C", 0.5, 0.8333, 0.2398], ["C", 0.5, 0.3333, 0.2398], ["C", 0.6667, 0.6667, 0.2398], ["C", 0.8333, 0.0, 0.2398], ["C", 0.6667, 0.1667, 0.2398], ["C", 0.8333, 0.5, 0.2398], ["C", 0.0, 0.8333, 0.2398], ["C", 0.0, 0.3333, 0.2398], ["H", 0.1667, 0.6667, 0.2638], ["H", 0.3333, 0.0, 0.2638], ["H", 0.1667, 0.1667, 0.2638], ["H", 0.3333, 0.5, 0.2638], ["H", 0.5, 0.8333, 0.2638], ["H", 0.5, 0.3333, 0.2638], ["H", 0.6667, 0.6667, 0.2638], ["H", 0.8333, 0.0, 0.2638], ["H", 0.6667, 0.1667, 0.2638], ["H", 0.8333, 0.5, 0.2638], ["H", 0.0, 0.8333, 0.2638], ["H", 0.0, 0.3333, 0.2638], ["O", 0.1672, 0.0417, 0.7928], ["Sm", 0.4611, 0.833, 0.9247], ["O", 0.2823, 0.0593, 0.9076], ["O", 0.2229, 0.6091, 0.777], ["O", 0.1938, 0.4426, 0.7139], ["Sm", 0.3935, 0.1157, 0.8162], ["O", 0.425, 0.4039, 0.7307], ["O", 0.1521, 0.8295, 0.9629], ["O", 0.5224, 0.5234, 0.652], ["Sm", 0.2362, 0.5466, 0.8764], ["O", 0.7977, 0.5015, 0.8359], ["O", 0.963, 0.7454, 0.7673], ["Sm", 0.1513, 0.9614, 0.6855], ["O", 0.2855, 0.0246, 0.7321], ["Ga", 0.2247, 0.9138, 0.8774], ["O", 0.5521, 0.0943, 0.9038], ["O", 0.8836, 0.8521, 0.7053], ["Ga", 0.5654, 0.9884, 0.867], ["Ga", 0.6456, 0.4876, 0.9411], ["O", 0.7319, 0.1694, 0.8588], ["O", 0.1365, 0.6329, 0.8339], ["O", 0.8961, 0.4261, 0.7016], ["Sm", 0.7675, 0.9473, 0.7336], ["O", 0.4679, 0.7815, 0.8695], ["Ga", 0.0029, 0.1586, 0.6729], ["O", 0.526, 0.6952, 0.7868], ["O", 0.6042, 0.2716, 0.7218], ["Sm", 0.0083, 0.6549, 0.9309], ["O", 0.5854, 0.72, 0.7087], ["Sm", 0.3858, 0.5982, 0.7435], ["O", 0.0136, 0.7881, 0.865], ["O", 0.6305, 0.2319, 0.7981], ["Sm", 0.9759, 0.3359, 0.7407], ["O", 0.6775, 0.5043, 0.7735], ["Ga", 0.1052, 0.4747, 0.8061], ["O", 0.5013, 0.5006, 0.9642], ["O", 0.1873, 0.3394, 0.9626], ["Sm", 0.2274, 0.1905, 0.7524], ["O", 0.3759, 0.9287, 0.7862], ["O", 0.5022, 0.3219, 0.9148], ["O", 0.1839, 0.8241, 0.6513], ["Sm", 0.1381, 0.5886, 0.6854], ["O", 0.8513, 0.1684, 0.6493], ["Ga", 0.8131, 0.9815, 0.9421], ["O", 0.7286, 0.735, 0.8345], ["Sm", 0.3807, 0.7654, 0.8184], ["O", 0.7538, 0.5799, 0.9061], ["Sm", 0.541, 0.0902, 0.7526], ["Sm", 0.9259, 0.1689, 0.8807], ["Ga", 0.3424, 0.5086, 0.9485], ["O", 0.0891, 0.2858, 0.7808], ["O", 0.9566, 0.4784, 0.8881], ["O", 0.8139, 0.6423, 0.9628], ["Sm", 0.1743, 0.2415, 0.8264], ["O", 0.1446, 0.1611, 0.7019], ["O", 0.2231, 0.7587, 0.9003], ["Ga", 0.8277, 0.5077, 0.6725], ["O", 0.3435, 0.1632, 0.9645], ["O", 0.3233, 0.5072, 0.832], ["Sm", 0.7067, 0.1925, 0.6843], ["O", 0.0025, 0.0062, 0.651], ["O", 0.1504, 0.3271, 0.651], ["O", 0.6801, 0.3493, 0.6514], ["O", 0.6557, 0.8338, 0.9625], ["O", 0.0012, 0.4993, 0.9625], ["Ga", 0.6842, 0.8362, 0.807], ["Ga", 0.608, 0.4315, 0.7357], ["O", 0.3759, 0.3086, 0.7932], ["Sm", 0.485, 0.827, 0.6786], ["O", 0.3358, 0.6649, 0.9646], ["O", 0.3242, 0.1703, 0.6528], ["O", 0.196, 0.286, 0.8887], ["O", 0.8399, 0.1495, 0.9608], ["O", 0.394, 0.5865, 0.9125], ["Ga", 0.7116, 0.711, 0.6789], ["O", 0.927, 0.4193, 0.7861], ["Ga", 0.9767, 0.5989, 0.8562], ["O", 0.0297, 0.34, 0.8389], ["Ga", 0.4766, 0.1487, 0.9371], ["O", 0.7368, 0.5665, 0.7063], ["O", 0.973, 0.9837, 0.9653], ["Sm", 0.1553, 0.1336, 0.9359], ["O", 0.7734, 0.1373, 0.7594], ["Sm", 0.5323, 0.5067, 0.8173], ["O", 0.3161, 0.6438, 0.6504], ["O", 0.4902, 0.3252, 0.8533], ["Ga", 0.7666, 0.4273, 0.7967], ["Ga", 0.8976, 0.714, 0.7286], ["O", 0.5243, 0.022, 0.6514], ["O", 0.8283, 0.6645, 0.6518], ["Sm", 0.6868, 0.3429, 0.8807], ["Sm", 0.1946, 0.7991, 0.7537], ["O", 0.8392, 0.9346, 0.7826], ["O", 0.6195, 0.9526, 0.8216], ["O", 0.3229, 0.7435, 0.7182], ["O", 0.4876, 0.003, 0.962], ["Sm", 0.9752, 0.8681, 0.8127], ["O", 0.224, 0.082, 0.8529], ["O", 0.65, 0.3296, 0.9615], ["O", 0.0567, 0.7286, 0.7091], ["O", 0.9494, 0.9961, 0.9093], ["Sm", 0.3397, 0.3627, 0.6816], ["Sm", 0.8251, 0.165, 0.8089], ["O", 0.7007, 0.9414, 0.9044], ["O", 0.5965, 0.9946, 0.714], ["O", 0.9787, 0.5087, 0.6477], ["O", 0.9334, 0.0465, 0.8412], ["Sm", 0.7849, 0.7906, 0.8835], ["Ga", 0.3441, 0.2316, 0.8827], ["O", 0.3821, 0.9557, 0.8509], ["O", 0.892, 0.1503, 0.7056], ["O", 0.6767, 0.8296, 0.6517]]}, "definitions": "The barrier for holes is the channel's valence edge less the insulator's, and that for electrons is the insulator's conduction edge less the channel's. By our own rule, the glass's valence edge passes over one filled level for every 20 anions, which in oxides usually puts it 0.2 to 0.7 eV under the highest, and with nitrogen can put it further. Its conduction edge passes over up to as many empty levels that are spread over fewer than ten atoms.", "run_times": ["r²SCAN and HSE06 on the channel's crystal in our DFT code (8 atoms): 8 s on 16 vCPUs (Intel Xeon).", "melt, quench and vibrations of the glass with PET-MAD, 6 runs (105 atoms): 1,373 to 2,282 s each on 4 vCPUs (AMD EPYC).", "r²SCAN relaxation of the glass in our DFT code, 6 runs (105 atoms): 150 to 548 s each on 16 vCPUs (AMD EPYC, Intel Xeon).", "levels of the glass in our DFT code, once with HSE06 and twice with dielectric-dependent PBE0, 6 runs (105 atoms): 307 to 929 s each on 16 vCPUs (AMD EPYC, Intel Xeon).", "melt and quench of the insulator on the channel with PET-MAD, 10 runs (280 atoms): 977 to 1,417 s each on 16 vCPUs (AMD EPYC, Intel Xeon).", "r²SCAN relaxation of the stack in our DFT code, 10 runs (376 atoms): 235 to 572 s each on 16 vCPUs (AMD EPYC, Intel Xeon)."]}